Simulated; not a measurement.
{"subject": "Segregation of Sn to the coincidence interface of Mo(001) with TiN(001)", "series": ["Guests at the coincidence interface of Mo(001) with TiN(001), in which the guest changes", "Sn at the interfaces of Mo (bcc), in which the other material or the faces that meet changes"], "method": "Plane-wave PAW r²SCAN, at a cutoff of 510 eV, with no spin–orbit coupling, zero-point energy or entropy. The periodic cell has 146 sites and one guest for every 0.79 nm² of the interface, 8.9 Å from its images. Its size is fixed, and its second interface, whose atoms are held, is 15.0 Å away across the Mo. The learned potential PET-MAD proposed forms at the interface from 28 starts. r²SCAN relaxed 8 of those forms, mostly the likeliest to be lowest. The perfect crystal, in a cell of 128 sites, was searched likewise. The starts had the guest both on sites and in holes, and an atom that it replaces goes to the perfect crystal. The interface has more symmetry than the whole cell, so some of the forms that were relaxed may be near copies. Only the lowest of any that match is listed. A guest beside a vacancy wasn't tried, and a large one may lie lower there. Nor was it tried on the sites of the TiN or inside that, where it may lie lower. Relaxations ran to 0.015 eV/Å, looser than the program's default, on 5 k-points with a Gaussian smearing of 0.25 eV. Each energy is a single point on 33 k-points, at a smearing of 0.15 eV, with a search for lower electronic states, extrapolated to no smearing. In those the program solves a few k-points and interpolates to the rest, which isn't its default, and the search's trials take a coarser mesh. The other cells' meshes are about as dense. The other methods are such single points on r²SCAN's lowest structures, scaled to their own volume of Mo: PBEsol (480 eV, lengths × 0.9932) and RPBE (480 eV, lengths × 1.008). Neighbours are an element's atoms up to 1.25 times as far as its nearest. A segregation energy is a form's energy less that of the guest's lowest form in the perfect crystal, so a negative one means that the interface binds it. Whether the guest would dissolve or precipitate isn't tested.", "known_errors": "In our tests on 6 cases at interfaces, twice the area moved the lowest segregation energy by 0.04 eV on average (8% of the mean size, and at most 0.11 eV), and the change in the work of separation by 0.07 eV on average (8% of the mean size, and at most 0.18 eV). Harder searches on other potentials found a form over 0.05 eV lower, in the bulk or at the interface, in none of 20 random cases, and on the faces in 4 of 20. None of those tests had a compound wire or SiO2. ", "lab_check": "Too few measurements could be compared to pass or fail our segregation energies at interfaces. Against the only one, a loosely measured enthalpy at Al's interface with Al₂O₃, r²SCAN bound the guest too weakly, by 57% of the measured size.", "clean_interface": {"method": "r²SCAN", "surface_cells_of_wire_and_partner": [8, 9], "angle_between_their_shortest_lattice_vectors_deg": 45.0, "wire_strain_percent": 0, "partner_principal_strains_percent": [-0.7, -0.7], "wire_thickness_A": 15.0, "partner_thickness_A": 8.7, "wire_atoms_in_a_full_layer": 8, "wire_atoms_added_at_the_interface": 2, "wires_outer_layers": [{"atoms": 10, "spacing_from_the_partners_first_layer_A": 2.23}], "pairs_across_the_interface": {"Mo-N": {"shortest_A": 2.03, "within_2.7_A": {"pairs_per_nm2": 11.3, "mean_A": 2.19}}, "Mo-Ti": {"shortest_A": 2.56, "within_3.77_A": {"pairs_per_nm2": 46.6, "mean_A": 3.04}}}, "work_of_separation_J_m2": 2.38, "parted_face": "The faces keep the interface's own arrangement or number of atoms, so they aren't both perfect.", "work_of_adhesion_against_a_perfect_face_J_m2": 2.26, "work_of_parting_one_layer_within_the_wire_J_m2": 4.89, "found_by": "learned potentials' searches over translations and the number of the wire's atoms, with the lowest forms relaxed in r²SCAN. The orientation and termination were chosen, and the interface was kept sharp."}, "in_the_perfect_crystal": [{"form": "in place of Mo", "r²SCAN": {"site_without_the_guest": {"neighbours": "14 Mo at a mean 2.91 Å", "Voronoi_volume_A3": 15.6}, "guest_to_neighbours_A": {"Mo": [2.8, 2.8, 2.8, 2.8, 2.8, 2.8, 2.8, 2.8, 3.14, 3.14, 3.14, 3.14, 3.14, 3.14]}, "guest_Voronoi_volume_A3": 16.5, "largest_move_of_the_host_A": 0.07, "guest_Bader_charge_e": -0.22}}], "at_the_interface": [{"form": "in place of Mo, 1.8 Å from the plane", "r²SCAN": {"site_without_the_guest": {"neighbours": "1 Ti at a mean 2.56 Å, 9 Mo at a mean 2.73 Å and 4 N at a mean 3.54 Å", "Voronoi_volume_A3": 15.3}, "guest_to_neighbours_A": {"Mo": [2.75, 2.75, 2.75, 2.75, 2.88, 2.89, 2.89, 2.89, 2.92], "Ti": [2.79], "N": [3.36, 3.36, 3.37, 3.37]}, "guest_Voronoi_volume_A3": 17.4, "largest_move_of_the_host_A": 0.44, "guest_Bader_charge_e": -0.51, "segregation_energy_eV": -1.32}}, {"form": "in place of Mo, 1.2 Å from the plane", "r²SCAN": {"site_without_the_guest": {"neighbours": "1 N at a mean 2.32 Å, 7 Mo at a mean 2.81 Å and 4 Ti at a mean 3.15 Å", "Voronoi_volume_A3": 16.3}, "guest_off_that_site_A": 0.43, "guest_to_neighbours_A": {"Mo": [2.67, 2.67, 2.72, 2.72, 2.88, 2.88, 3.0, 3.11, 3.28], "Ti": [2.83, 3.52, 3.52], "N": [2.91, 3.57, 3.58]}, "guest_Voronoi_volume_A3": 17.5, "largest_move_of_the_host_A": 0.21, "guest_Bader_charge_e": -0.33, "segregation_energy_eV": -0.73}}, {"form": "in place of Mo, 3.0 Å from the plane", "r²SCAN": {"site_without_the_guest": {"neighbours": "10 Mo at a mean 2.84 Å", "Voronoi_volume_A3": 16.5}, "guest_off_that_site_A": 0.33, "guest_to_neighbours_A": {"Mo": [2.66, 2.76, 2.76, 2.77, 2.88, 2.88, 3.0, 3.0, 3.03, 3.03, 3.19]}, "guest_Voronoi_volume_A3": 17.7, "largest_move_of_the_host_A": 0.19, "guest_Bader_charge_e": -0.25, "segregation_energy_eV": -0.44}}, {"form": "in place of Mo, 1.3 Å from the plane (the roomiest site)", "r²SCAN": {"site_without_the_guest": {"neighbours": "1 N at a mean 2.35 Å, 9 Mo at a mean 3.00 Å and 4 Ti at a mean 3.19 Å", "Voronoi_volume_A3": 17.7}, "guest_to_neighbours_A": {"N": [2.54], "Mo": [2.85, 2.85, 2.85, 2.85, 3.2, 3.2, 3.2, 3.21, 3.31, 3.5, 3.51, 3.53, 3.53], "Ti": [3.23, 3.23, 3.24, 3.24]}, "guest_Voronoi_volume_A3": 19.1, "largest_move_of_the_host_A": 0.15, "guest_Bader_charge_e": 0.12, "segregation_energy_eV": -0.03}}, {"form": "in place of Mo, 0.8 Å from the plane (the tightest site)", "r²SCAN": {"site_without_the_guest": {"neighbours": "1 N at a mean 2.03 Å and 4 Mo at a mean 2.58 Å", "Voronoi_volume_A3": 15.1}, "guest_to_neighbours_A": {"N": [2.34], "Mo": [2.56, 2.67, 2.8, 2.81, 3.17, 3.17], "Ti": [2.92, 2.92, 3.16, 3.17]}, "guest_Voronoi_volume_A3": 17.3, "largest_move_of_the_host_A": 0.25, "guest_Bader_charge_e": -0.23, "segregation_energy_eV": 0.33}}], "lowest_form": {"segregation_energy_eV": {"r²SCAN": -1.32, "PBEsol": -1.29, "RPBE": -1.21}, "agreement": "The methods agree on the sign. In r²SCAN, PBEsol and RPBE the interface binds the guest. They span 0.11 eV, or 8% of the largest."}, "cohesion": {"method": "The cell is parted between its two materials by 13 Å of vacuum, with a dipole correction, and relaxed. The change in the work of separation is the guest's energy on the faces less that in its lowest form at the interface (Rice and Wang's measure), so a positive one strengthens it and a negative one embrittles it. This is ideal brittle parting, with no plasticity, and it matters only as far as the guest gathers there. r²SCAN relaxed 4 of the potential's forms on the faces. Some places that would also draw an added Mo atom out of the perfect crystal aren't counted for an added guest. The two materials stay joined at the cell's second interface.", "lab_check": "This sort missed its lab check, of the sign of a guest's effect on adhesion. With the guest in the lowest form that counted on either face, r²SCAN (in some cases r²SCAN+rVV10) had the right sign in 12 of 13 cases where it lowers a measured adhesion, and in 6 of 11 where it raises one (3 of 11 before we found values on oxides' faces unsound, and stopped counting them). With the guest kept on the wire's face those were 9 of 13 and 9 of 11. Most of the measurements are loose, and a bare face can be far more reactive than a real one.", "with_the_guest_on_the_face_of_the_wire": {"form": "in place of Mo, 0.3 Å beyond the outermost plane of the face of Mo", "r²SCAN": {"site_without_the_guest": {"neighbours": "5 Mo at a mean 2.62 Å"}, "guest_off_that_site_A": 0.34, "guest_to_neighbours_A": {"Mo": [2.83, 2.84, 2.85, 2.85, 3.07, 3.16]}, "largest_move_of_the_host_A": 0.14, "guest_Bader_charge_e": -0.36, "change_in_work_function_eV": 0.38, "segregation_energy_eV": -2.98}, "change_in_work_of_separation_eV_per_guest": {"r²SCAN": -1.66, "PBEsol": -1.62, "RPBE": -1.63}, "at_this_coverage": {"r²SCAN": {"J_m2": -0.33, "percent_of_the_clean_work": -14.1}}, "agreement": "The methods agree on the sign. In r²SCAN, PBEsol and RPBE it lowers the work of separation of the interface. They span 0.04 eV, or 2% of the largest."}, "with_the_guest_on_the_face_of_the_other_material": {"form": "added, 2.0 Å beyond the outermost plane of the face of TiN", "r²SCAN": {"guest_to_neighbours_A": {"N": [2.19]}, "largest_move_of_the_host_A": 0.11, "guest_Bader_charge_e": -0.19, "change_in_work_function_eV": 0.91, "segregation_energy_eV": -0.09}, "change_in_work_of_separation_eV_per_guest": {"r²SCAN": 1.23, "PBEsol": 1.36, "RPBE": 1.12}, "at_this_coverage": {"r²SCAN": {"J_m2": 0.25, "percent_of_the_clean_work": 10.4}}, "agreement": "The methods agree on the sign. In r²SCAN, PBEsol and RPBE it raises the work of this parting, which isn't the easiest. They span 0.24 eV, or 18% of the largest."}}, "structure": {"about": "The lowest form at the interface, relaxed in r²SCAN, in Å, from the guest outwards. The interface is normal to z.", "cell": [[6.301, 6.301, 0.0], [-6.301, 6.301, 0.0], [-0.391, -0.391, 23.641]], "atoms": "Sn 0.00 0.00 0.00; Mo -1.69 1.69 -1.38; Mo -1.68 -1.69 -1.38; Mo 1.69 1.68 -1.38; Mo 1.68 -1.69 -1.38; Ti 0.00 0.00 2.79; Mo 0.00 2.86 0.39; Mo 2.86 0.00 0.39; Mo 0.00 -2.86 0.38; Mo -2.86 0.00 0.38; Mo 0.00 0.00 -2.92; N -2.12 0.00 2.60; N 0.00 -2.12 2.61; N 2.12 0.00 2.62; N 0.00 2.12 2.62; Ti -2.04 -2.04 2.79; Ti -2.04 2.04 2.80; Ti 2.04 2.04 2.80; Ti 2.05 -2.05 2.80; Mo -3.12 0.00 -2.94; Mo 0.00 3.12 -2.94; Mo 0.00 -3.12 -2.94; Mo 3.12 0.00 -2.94; Mo -4.07 2.23 0.81; Mo -2.23 4.07 0.81; Mo -2.23 -4.07 0.81; Mo -4.07 -2.23 0.81; N 0.00 0.00 4.85; Mo 1.57 1.57 -4.53; Mo -1.57 1.57 -4.53; Mo 1.58 -1.58 -4.53; Mo -1.58 -1.58 -4.53; Ti 0.00 4.25 2.77; Ti 4.25 0.00 2.77; Ti -4.25 0.00 2.78; Ti 0.00 -4.25 2.78; Mo -4.84 1.46 -1.47; Mo 4.84 -1.46 -1.46; Mo 1.46 4.84 -1.47; Mo 4.84 1.46 -1.47; Ti -2.10 0.00 4.84; Ti 0.01 -2.10 4.84; Ti 2.10 0.00 4.87; Ti 0.00 2.10 4.87; Mo 3.15 3.15 -2.95; Mo -3.15 3.15 -2.95; N -2.10 -4.20 2.83; N -4.20 -2.10 2.83; N -4.20 2.10 2.83; N -2.10 4.20 2.84; N -2.10 -2.10 4.84; N -2.10 2.10 4.87; N 2.10 2.10 4.87; N 2.11 -2.10 4.87; Mo 0.00 0.00 -6.06; Mo -6.30 0.00 0.37; N -4.20 0.00 4.87; N 0.00 -4.20 4.87; N 0.00 4.20 4.89; N 4.20 0.00 4.89; Mo -1.58 4.72 -4.53; Mo 1.58 4.72 -4.54; Mo 4.72 1.58 -4.54; Mo -4.72 1.58 -4.55; Ti -2.10 -4.20 4.85; Ti -4.20 -2.10 4.85; Ti -4.20 2.10 4.87; Ti -2.10 4.20 4.87; Mo 3.14 0.00 -6.08; Mo 0.00 3.14 -6.08; Mo -3.14 0.00 -6.09; Mo 0.00 -3.14 -6.09; N -6.30 0.00 2.69; Ti -0.01 -0.01 6.94; Mo 0.00 6.30 -3.02; N -2.10 0.01 6.98; N 0.01 -2.10 6.98; N 0.00 2.10 6.98; N 2.11 0.00 6.98; Mo -3.15 3.15 -6.08; Mo 3.15 3.15 -6.08; Ti -2.11 -2.11 6.99; Ti 2.12 2.12 6.99; Ti -2.10 2.13 7.01; Ti 2.13 -2.10 7.01; Ti -6.30 0.00 4.93; Mo 1.57 1.57 -7.69; Mo -1.58 1.57 -7.69; Mo 1.57 -1.58 -7.69; Mo -1.57 -1.58 -7.71; Ti -4.18 -0.02 7.00; Ti -0.02 -4.18 7.00; Ti -0.02 4.20 7.05; Ti 4.20 -0.02 7.05; N -4.20 2.10 6.98; N -4.21 -2.10 7.01; N -2.10 -4.21 7.01; N -2.09 4.21 7.03; Mo 6.30 0.00 -6.09; Mo -1.58 4.72 -7.64; N -0.01 -0.01 9.15; Mo 1.58 4.72 -7.69; Mo 4.73 1.58 -7.69; Mo -4.72 1.57 -7.69; Mo -0.01 -0.01 -9.23; Ti 0.05 2.04 9.05; Ti 2.04 0.05 9.05; Ti -2.09 0.02 9.06; Ti 0.02 -2.09 9.06; N -6.30 0.00 6.99; N -2.09 -2.09 8.95; N 2.13 2.13 9.13; N -2.12 2.12 9.15; N 2.12 -2.12 9.15; Mo 0.01 3.13 -9.22; Mo 3.14 0.01 -9.22; Mo -3.14 0.00 -9.24; Mo 0.00 -3.14 -9.24; N -4.16 -0.01 9.15; N -0.01 -4.16 9.15; N -0.03 4.19 9.26; N 4.19 -0.03 9.26; Ti -4.24 2.06 9.05; Mo -3.16 3.14 -9.23; Mo 3.16 3.16 -9.23; Ti -2.09 4.21 9.15; Ti -4.25 -2.09 9.15; Ti -2.09 -4.25 9.15; Ti -6.23 0.07 9.02; Mo 1.57 1.56 -10.85; Mo -1.57 1.55 -10.86; Mo 1.56 -1.57 -10.87; Mo -1.58 -1.58 -10.91; Mo 0.01 6.31 -9.22; Mo -0.33 -0.33 11.30; Mo -0.49 2.99 11.35; Mo 2.99 -0.50 11.35; Mo -1.58 4.72 -10.67; Mo -3.65 -0.35 11.30; Mo -0.35 -3.65 11.30; Mo 2.66 2.65 11.29; Mo 1.60 4.73 -10.82; Mo 4.73 1.60 -10.82; Mo -4.72 1.57 -10.86; Mo -3.38 2.92 11.30; Mo -0.57 5.73 11.38"}, "run_times": ["relaxations with the learned potential PET-MAD, which propose the guest's sites, 3 runs (128 to 146 atoms): 94 to 269 s each on 16 vCPUs (AMD EPYC).", "r²SCAN relaxation, 14 runs (128 to 146 atoms): 151 to 1,104 s each on 8 vCPUs (AMD EPYC, Intel Xeon).", "r²SCAN single point, with a search for lower electronic states, in the DFT code, 3 runs (128 to 146 atoms): 35 to 78 s each on one H200.", "r²SCAN single point, with a search for lower electronic states, in the DFT code, 2 runs (128 to 146 atoms): 487 to 2,368 s each on 16 vCPUs (Intel Xeon).", "PBEsol stresses of the perfect crystal, for its lattice, in the DFT code (1 atoms): 5 s on 16 vCPUs (AMD EPYC).", "PBEsol single point, with a search for lower electronic states, in the DFT code, 7 runs (128 to 147 atoms): 28 to 35 s each on one H100.", "PBEsol single point, with a search for lower electronic states, in the DFT code (128 atoms): 269 s on 16 vCPUs (AMD EPYC).", "RPBE stresses of the perfect crystal, for its lattice, in the DFT code (1 atoms): 4 s on 16 vCPUs (AMD EPYC).", "RPBE single point, with a search for lower electronic states, in the DFT code, 5 runs (128 to 147 atoms): 21 to 43 s each on one H100.", "RPBE single point, with a search for lower electronic states, in the DFT code (128 atoms): 164 s on 16 vCPUs (AMD EPYC).", "r²SCAN single point, with a search for lower electronic states, in the DFT code, 10 runs (146 to 147 atoms): 46 to 93 s each on one H100.", "RPBE single point, with a search for lower electronic states, in the DFT code, 2 runs (146 atoms): 24 to 34 s each on one H200.", "r²SCAN relaxation (146 atoms): 21 s on one H200.", "r²SCAN relaxation, 5 runs (146 to 147 atoms): 17 to 31 s each on one H100."]}